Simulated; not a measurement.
{"formula": "RbVBP2O8(OH)", "space_group": "P2_1/c", "property": "magnetic ground state among collinear orders", "method": {"name": "r²SCAN+U (U = 1 eV on V)", "program": "dft", "known_error": "On oxides and halides with a U in our tests, it told rightly whether a magnet has a net moment or is an antiferromagnet in 158 of 184, missed measured ordered moments by 0.3 μB on average, and gave an order to 10 of 11 that really have none. Its competing phases and elements may have used any of our builds. Put on one zero, their energies agreed within 0.13 meV per atom in nine of ten, but about one magnetic run in fifty ended in another state."}, "notes": ["The moments are spins alone, and a site's is that within a sphere whose radius is about 0.4 of its atom's shortest bond.", "In our tests on oxides, the gap in r²SCAN with a U missed measured ones by 0.5 eV on average, and was about as often too wide as too narrow."], "caution": "Some of these results are doubtful; see the notes after them.", "structure": {"cell": {"a": 9.43, "b": 8.344, "c": 9.708, "beta": 101.94}, "sites": [["Rb", "4e", 0.1886, 0.0999, 0.0644], ["V", "4e", 0.2096, 0.6511, 0.9382], ["H", "4e", 0.4016, 0.0807, 0.5082], ["B", "4e", 0.3341, 0.061, 0.6965], ["P", "4e", 0.0747, 0.5615, 0.2101], ["P", "4e", 0.4211, 0.7414, 0.721], ["O", "4e", 0.0741, 0.5148, 0.808], ["O", "4e", 0.0894, 0.6643, 0.0829], ["O", "4e", 0.1035, 0.6533, 0.3485], ["O", "4e", 0.1896, 0.0789, 0.7257], ["O", "4e", 0.315, 0.0527, 0.5409], ["O", "4e", 0.3513, 0.6314, 0.8128], ["O", "4e", 0.3595, 0.7162, 0.5653], ["O", "4e", 0.4128, 0.2071, 0.7488], ["O", "4e", 0.4112, 0.5806, 0.2649]], "relaxed_in": "r²SCAN+U (U = 1 eV on V)", "starting_structure": "a measured one from the Crystallography Open Database"}, "values": {"magnetic_order": "ferromagnetic", "kind_of_order_is_decided_in_this_method": false, "net_moment_μB_per_formula_unit": 2.0, "magnetisation_T": 0.12, "site_moments_μB": {"V": 1.54}, "list_of_orders": [{"order": "parallel spins", "energy_meV_per_magnetic_atom": 0}, {"order": "spins opposed in none of the V–V pairs at 5.04 Å, none at 5.13 Å and all at 5.92 Å", "energy_meV_per_magnetic_atom": 0.0}, {"order": "spins opposed in none of the V–V pairs at 5.04 Å, half at 5.13 Å and none at 5.92 Å", "energy_meV_per_magnetic_atom": 0.4}, {"order": "spins opposed in none of the V–V pairs at 5.04 Å, half at 5.13 Å and all at 5.92 Å", "energy_meV_per_magnetic_atom": 0.4}, {"order": "spins opposed in all of the V–V pairs at 5.04 Å, none at 5.13 Å and none at 5.92 Å", "energy_meV_per_magnetic_atom": 0.9}]}, "ground_state": {"method": "r²SCAN+U", "program": "dft", "energy_above_hull_meV_per_atom": 0}, "notes_on_the_results": {"notes": ["By their coarse meshes of k-points, the list's energies can be several meV off.", "The lowest orders that were compared lie within 1 meV per magnetic atom of each other, so in this method the crystal would order only below about 10 K, if at all, unless other pairs of spins couple more strongly.", "The magnetic order is undecided, since the lowest states are too close to rank with confidence. One of them has opposed spins and no net moment, and the values are for another.", "This is the lowest state found from 15 collinear starts. The list's distances and energies, per V, are from rougher runs with fewer k-points, on the structure relaxed from parallel spins. With the full k-points, and relaxed only where that promised a gain, the best other state lies within 0.1 meV per V of it. In the rougher runs, an opposed order at +1.6 meV per V has a gap in r²SCAN+U that is 0.16 eV wider than parallel spins'. The list leaves out further states, from +0.8 up.", "The electrons with a U may settle in several states, and this is the lowest that a search found in this cell."]}}